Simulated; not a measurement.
{"what": "the Si 2p and O 1s XPS lines at a defect", "defect": "a dangling bond on Si, backed by two Si and one O", "place": "0.4 Å into the Si from interface 4, the lower (001) face of Si under SiO₂", "stack": "La-doped HfO₂/SiO₂ on Si(001)", "series": ["XPS lines: the dangling bonds of one stack, in a stack of La-doped HfO₂/SiO₂ on Si(001)"], "model": "The clean cell has 287 atoms and is 10.9 × 10.9 Å in the plane. It repeats 16 Å of Si, 6 Å of amorphous SiO₂, 11 Å of amorphous HfO₂ and 6 Å of amorphous SiO₂, with no vacuum. The cell is a periodic stack of 16 Å of Si(001), at its own r²SCAN lattice in the plane, and 11 Å of amorphous HfO₂, of about 9.0 g/cm³, with 6 Å of amorphous SiO₂ between them on each side. Two La atoms (1.7×10¹⁴ cm⁻²) lie at each interface of the SiO₂ with the HfO₂, as a dipole layer. The channel's two faces have 24 Si–O and 4 Si–H bonds, and 2 Si–Si between their own atoms. The film has just enough oxygen to close every shell. The learned potentials NEP89 and PET-MAD melted the film and cooled it over about 160 ps, with restraints that kept the faces' chosen bonds, the layers and a small dipole, and kept it from crystallising. It was chosen from several such quenches for a clean gap and a weak field in the channel, in r²SCAN. r²SCAN made and undid 24 defects in it, to let it settle, and relaxed its atoms and its period. A real interface has many local structures, and this is only one model.", "method": "XPS binding energies by ΔSCF in VASP 6.6.1, with plane waves to 420 eV and PAW potentials, in the screened hybrid HSE06, the meta-GGA r²SCAN and the GGA PBEsol, each self-consistent. A binding energy is the total energy with one core electron taken from one atom, less the ground state's, with the atoms held. The valence electrons relax about the hole. The hole is spherical and has no spin, and the other core electrons are frozen, so there are no multiplets, spin–orbit splittings, satellites or widths. The structures were relaxed beforehand in our DFT code's HSE06. The runs have the one k-point (¼, ¼, ¼). The electron leaves the cell, and the hole's periodic images are removed by this study's own solution of Komsa and Pasquarello's model, with the layers' calculated optical permittivities. That leaves a lone hole at its nearest interface, with the thick layer on each side going on for ever, and with any layer of under 8.5 Å between them as it is. No layer has free carriers. The defect has the lowest form that a search found near its site, from starts that were built by rule or proposed by learned potentials. It's named as it was built, and its bonds show what it became. Only a few of the added and near atoms have a hole. Most near ones were picked for a bond to an added atom or for the largest change of their potential in our DFT code, so they aren't typical. Each charge has the spin that a search for lower electronic states found in our DFT code, and keeps it with the hole. Of the charges that stayed at the defect, those given are up to three that HSE06 has lowest as the Fermi level crosses the gap of Si, with the one at its top, and the neutral one of a bare O vacancy. None under −4 was tried, and those over +4 only for some impurities and added protons. The defect's own images are removed by that model too, with static permittivities, and its cell is lined up with the clean stack at the far atoms. The PAW files are H, Hf_sv_GW, La, O and Si_GW. VASP's warning from BRMIX comes once, as a charged cell's run starts from neutral atoms' densities, and is harmless there. Where mixing didn't settle, a run went on by direct minimisation, and any error from FEXCP is that first try's.", "known_errors": "Against measurements, this study's HSE06 values (r²SCAN's at metals) were off on average by 0.32 eV (28.4%) in 55 shifts of atoms at interfaces or defects (with the right sign in 50 of the 51 of 0.3 eV or more), 0.33 eV (12.1%) in 16 shifts between layers (with the right sign in 16 of the 16 of 0.3 eV or more) and 0.42 eV (42% of a typical shift of 1 eV) in 38 lines counted from another element's or from a metal's Fermi level. Our marks are 25% with nine right signs in ten for each of the first two groups, and 0.5 eV for the third. By those, the first misses. Without GeO₂'s values, whose miss led us to change Ge's PAW file, the first group was 0.29 eV (26.6%) off, and the first misses. 49 more measured values have no calculated one. A measured peak's assignment to a bonding is itself often inferred, and some were measured on another shell, as Ga's and Ge's 3d. Of the shifts in the first two groups, Si's 36 were 0.20 eV (10.8%) off; O's 12 were 0.50 eV (32.1%) off. As a test of the frozen core, HSE06's shifts between gas molecules were set against all-electron ΔSCF in PySCF: Si 2p was, on average over 5 shifts, 0.26 eV (12%) too large; O 1s was, on average over 15 shifts, 0.02 eV (1%) off. In r²SCAN, a cell of twice the area moved six shifts in three clean stacks by up to 0.04 eV (4% of a shift of 1 eV), and a 4 × 4 mesh of k-points by up to 0.01. A shift between two layers includes this model's interface dipole. Its error can only be judged from the band offsets, which have the functional's own error too. Over this study's defects the size checks average 0.02, 0.03 and 0.07 eV at charges 0, ±1 and ±2 (about 9, 3 and 6% of the initial-state changes), though far-reaching forms have none. At ±3 and ±4, where few have one, the correction for the defect's images averages 0.4 eV (25%). No higher charge has one, so those are the least sure. ", "notes": ["An unpaired electron splits the lines of the atoms that it lies on, and the values are of the mean.", "No value is given where it wasn't run, as r²SCAN's hole had drawn electrons into an empty level. That is so in HSE06 for Si7 in charge +1 and Si7 in charge 0.", "No value is given where the hole pulls an empty level under the filled ones, and draws electrons into it, which sudden photoemission need not do. That is so in r²SCAN and PBEsol for Si7 in charge +1, O110 in charge +1 and Si7 in charge 0.", "No hole was made on La, as in tests that pulled its empty 4f shell under the filled levels, and didn't converge."], "conventions": "A shift is positive where the binding energy is higher, and counts from a layer's mean line in the clean stack: Si 2p from that of the Si and O 1s from that of the amorphous SiO₂ between interfaces 1 and 2. A mean line is that of the layer's regular inner atoms, with their mean initial state and the mean screening of up to three of them. A shift's initial-state part is that of the core's Kohn–Sham level in the ground state, and its final-state part is the rest, which comes from how the hole is screened. Each binding energy is calculated as a difference from the same line in a gas, and put on an absolute scale by the measured Si 2p at 107.3 eV in SiH₄ (as given in Ozaki, arXiv:1607.05544, 2016) and O 1s at 539.9 eV in H₂O (as given in Huang, J. Chem. Theory Comput., 20, 7990, 2024). A shift uses no measured value. The valence edge of Si is its bulk's, at the layer's middle in the clean stack, in each functional's own bands, and a crystal's includes spin–orbit coupling. Its distance from this cell's last filled level is our DFT code's, with r²SCAN's for PBEsol. A measurement from the Fermi level is higher by that level's height over the edge. An IAO charge is an atom's charge in our DFT code's intrinsic atomic orbitals, in HSE06, without the hole. Atoms keep their numbers in the clean stack. A depth counts from the plane that divides two layers, which an interface's own atoms can lie on either side of. Interface 1 is the upper (001) face of Si under SiO₂. Interface 2 is the first interface of SiO₂ with HfO₂. Interface 3 is the second interface of SiO₂ with HfO₂. Interface 4 is the lower (001) face of Si under SiO₂. Added atoms follow the last. A change is an atom's binding energy with the defect, less its own in the clean stack. Places in Å count from the defect's centre, with z across the layers. A size check is what a cell of twice the area, relaxed again, would add to a line's initial-state part, going by the potential at that atom in our DFT code's HSE06. The values don't include it.", "mean_lines_of_the_clean_stack": [{"line": "Si 2p", "layer": "Si", "inner_atoms": 64, "of_which_a_hole_counts_in_the_mean": 1, "shift_eV": "the zero", "Si 2p binding energy from the valence edge of Si, eV": {"HSE06": 99.15, "r²SCAN": 99.28, "PBEsol": 99.59}, "standard_deviation_of_their_initial_state_shifts_in_PBEsol_eV": 0.07, "slope_of_the_layer's_initial_state_shifts_along_z_in_PBEsol_eV_per_nm": 0.04, "part of the line that is screening by the other layers, in the continuum model, eV": 0.02}, {"line": "Si 2p", "layer": "amorphous SiO₂ between interfaces 1 and 2", "inner_atoms": 10, "of_which_a_hole_counts_in_the_mean": 3, "shift_eV": {"HSE06": 3.79, "r²SCAN": 3.88, "PBEsol": 3.49}, "Si 2p binding energy from the valence edge of Si, eV": {"HSE06": 102.93, "r²SCAN": 103.16, "PBEsol": 103.09}, "standard_deviation_of_their_initial_state_shifts_in_PBEsol_eV": 0.25, "slope_of_the_layer's_initial_state_shifts_along_z_in_PBEsol_eV_per_nm": 0.08, "part of the line that is screening by the other layers, in the continuum model, eV": -0.59}, {"line": "O 1s", "layer": "amorphous SiO₂ between interfaces 1 and 2", "inner_atoms": 15, "of_which_a_hole_counts_in_the_mean": 3, "shift_eV": "the zero", "O 1s binding energy from the valence edge of Si, eV": {"HSE06": 532.13, "r²SCAN": 532.43, "PBEsol": 532.57}, "standard_deviation_of_their_initial_state_shifts_in_PBEsol_eV": 0.16, "slope_of_the_layer's_initial_state_shifts_along_z_in_PBEsol_eV_per_nm": 0.08, "part of the line that is screening by the other layers, in the continuum model, eV": -0.53}, {"line": "O 1s", "layer": "amorphous HfO₂", "inner_atoms": 26, "of_which_a_hole_counts_in_the_mean": 3, "shift_eV": {"HSE06": -2.17, "r²SCAN": -2.19, "PBEsol": -2.09}, "O 1s binding energy from the valence edge of Si, eV": {"HSE06": 529.96, "r²SCAN": 530.24, "PBEsol": 530.49}, "standard_deviation_of_their_initial_state_shifts_in_PBEsol_eV": 0.27, "slope_of_the_layer's_initial_state_shifts_along_z_in_PBEsol_eV_per_nm": 0.19, "part of the line that is screening by the other layers, in the continuum model, eV": 0.0}, {"line": "Si 2p", "layer": "amorphous SiO₂ between interfaces 3 and 4", "inner_atoms": 10, "of_which_a_hole_counts_in_the_mean": 3, "shift_eV": {"HSE06": 3.65, "r²SCAN": 3.74, "PBEsol": 3.37}, "Si 2p binding energy from the valence edge of Si, eV": {"HSE06": 102.8, "r²SCAN": 103.03, "PBEsol": 102.96}, "standard_deviation_of_their_initial_state_shifts_in_PBEsol_eV": 0.31, "slope_of_the_layer's_initial_state_shifts_along_z_in_PBEsol_eV_per_nm": -0.04, "part of the line that is screening by the other layers, in the continuum model, eV": -0.53}, {"line": "O 1s", "layer": "amorphous SiO₂ between interfaces 3 and 4", "inner_atoms": 14, "of_which_a_hole_counts_in_the_mean": 3, "shift_eV": {"HSE06": -0.21, "r²SCAN": -0.22, "PBEsol": -0.2}, "O 1s binding energy from the valence edge of Si, eV": {"HSE06": 531.92, "r²SCAN": 532.21, "PBEsol": 532.37}, "standard_deviation_of_their_initial_state_shifts_in_PBEsol_eV": 0.18, "slope_of_the_layer's_initial_state_shifts_along_z_in_PBEsol_eV_per_nm": -0.04, "part of the line that is screening by the other layers, in the continuum model, eV": -0.53}], "the_same_atoms_in_the_clean_stack": [{"atom": "Si7", "place": "0.4 Å into the Si from interface 4", "bonds_angstrom": {"H117": 1.485, "O110": 1.655, "Si16": 2.367, "Si15": 2.369}, "iao_charge": 0.69, "Si 2p shift, eV": {"HSE06": 1.14, "r²SCAN": 1.18, "PBEsol": 1.02}, "parts_of_PBEsol's_shift_eV": {"initial_state": 0.43, "final_state": 0.59}}, {"atom": "O110", "place": "0.1 Å into the amorphous SiO₂ from interface 4", "bonds_angstrom": {"Si2": 1.642, "Si7": 1.655}, "bond_angles_degrees": [140], "iao_charge": -0.89, "O 1s shift, eV": {"HSE06": -1.24, "r²SCAN": -1.22, "PBEsol": -1.18}, "parts_of_PBEsol's_shift_eV": {"initial_state": -0.13, "final_state": -1.05}}], "with_the_defect": [{"charge": "+1", "net_spin_moment_mu_B": 0, "Fermi levels at which our DFT code's HSE06 has it lowest of the charges that stayed at the defect, in eV over the valence edge of Si where that layer comes nearest, in a gap of 1.13 eV": [0.0, 0.25], "place": "0.9 Å into the Si from interface 4", "atoms_with_a_hole": [{"atom": "Si7", "which": "0.0 Å from the defect's centre", "place": "0.9 Å into the Si from interface 4", "bonds_angstrom": {"O110": 1.61, "Si15": 2.301, "Si16": 2.315}, "bond_angles_degrees": [112, 116, 127], "iao_charge": 0.85, "size_check_eV": -0.04}, {"atom": "O110", "which": "1.6 Å from the defect's centre", "place": "0.1 Å into the Si from interface 4", "bonds_angstrom": {"Si7": 1.61, "Si2": 1.684}, "bond_angles_degrees": [132], "iao_charge": -0.85, "O 1s shift, eV": {"HSE06": -0.46}, "change_eV": {"HSE06": 0.78}, "size_check_eV": -0.04}], "near_atoms_angstrom": {"Si7": [0.0, 0.0, 0.0], "O110": [-0.95, -1.02, -0.8], "Si15": [-1.0, 1.94, 0.73], "Si16": [1.81, -1.06, 0.97], "Si2": [-2.02, -2.22, -0.28], "Si20": [-2.19, 0.41, 2.28], "Si21": [0.43, -2.52, 2.23], "Si12": [-3.53, -1.01, 1.03], "Si23": [0.48, 3.1, 2.17], "Si31": [-0.87, -1.05, 3.57], "Si24": [3.2, 0.38, 2.21], "Si6": [2.97, -2.58, -0.4], "Si13": [-0.76, -3.93, 0.67], "O108": [-3.64, 1.64, -0.93], "Si4": [-2.79, 2.98, -0.57], "O109": [1.92, -3.68, -0.96], "O112": [-2.84, -2.83, -1.51]}, "PBEsol's initial-state changes of the near atoms' lines, with no hole, eV": {"Si7 2p": 1.4, "O110 1s": 0.98, "Si15 2p": 0.68, "Si16 2p": 0.64, "Si2 2p": 0.48, "Si20 2p": 0.53, "Si21 2p": 0.42, "Si12 2p": 0.33, "Si23 2p": 0.32, "Si31 2p": 0.33, "Si24 2p": 0.3, "Si6 2p": 0.44, "Si13 2p": 0.31, "O108 1s": 0.38, "Si4 2p": 0.39, "O109 1s": 0.37, "O112 1s": 0.31}}, {"charge": "0", "net_spin_moment_mu_B": 1, "hirshfeld_spins_in_dft's_HSE06": {"Si7": 0.6}, "Fermi levels at which our DFT code's HSE06 has it lowest of the charges that stayed at the defect, in eV over the valence edge of Si where that layer comes nearest, in a gap of 1.13 eV": [0.26, 1.13], "place": "0.4 Å into the Si from interface 4", "atoms_with_a_hole": [{"atom": "Si7", "which": "0.0 Å from the defect's centre", "place": "0.4 Å into the Si from interface 4", "bonds_angstrom": {"O110": 1.658, "Si16": 2.361, "Si15": 2.364}, "bond_angles_degrees": [107, 109, 113], "iao_charge": 0.54, "size_check_eV": 0.0}, {"atom": "O110", "which": "1.7 Å from the defect's centre", "place": "at interface 4", "bonds_angstrom": {"Si2": 1.648, "Si7": 1.658}, "bond_angles_degrees": [140], "iao_charge": -0.88, "O 1s shift, eV": {"HSE06": -1.32, "r²SCAN": -1.3, "PBEsol": -1.27}, "parts_of_PBEsol's_shift_eV": {"initial_state": -0.03, "final_state": -1.24}, "change_eV": {"HSE06": -0.08, "r²SCAN": -0.08, "PBEsol": -0.09}, "parts_of_PBEsol's_change_eV": {"initial_state": 0.1, "final_state": -0.19}, "size_check_eV": 0.0}], "near_atoms_angstrom": {"Si7": [0.0, 0.0, 0.0], "O110": [-1.11, -1.13, -0.48], "Si16": [1.59, -1.11, 1.34], "Si15": [-1.12, 1.73, 1.16], "Si2": [-2.13, -2.26, 0.16], "Si20": [-2.35, 0.37, 2.74], "Si21": [0.3, -2.56, 2.67], "Si6": [2.82, -2.65, 0.1], "Si23": [0.3, 2.99, 2.59], "Si24": [3.02, 0.27, 2.62], "Si4": [-2.88, 2.86, -0.08], "Si12": [-3.66, -1.09, 1.49], "O108": [-3.8, 1.57, -0.47], "O116": [3.48, -1.92, -1.19], "O109": [1.8, -3.78, -0.5], "Si13": [-0.89, -3.99, 1.13], "Si31": [-1.03, -1.11, 4.01]}, "PBEsol's initial-state changes of the near atoms' lines, with no hole, eV": {"Si7 2p": 0.14, "O110 1s": 0.1, "Si16 2p": 0.06, "Si15 2p": 0.07, "Si2 2p": 0.03, "Si20 2p": 0.02, "Si21 2p": 0.01, "Si6 2p": 0.01, "Si23 2p": 0.01, "Si24 2p": 0.01, "Si4 2p": 0.01, "Si12 2p": 0.02, "O108 1s": 0.01, "O116 1s": 0.0, "O109 1s": 0.01, "Si13 2p": 0.02, "Si31 2p": 0.0}}], "median minutes for one hole on 32 CPUs, with each functional starting from the last one's orbitals": {"PBEsol": 40.3, "r²SCAN": 15.5, "HSE06": 69.0}, "run_times": ["single points of the ground state in VASP, in PBEsol, then r²SCAN, then HSE06, 3 runs (286 to 287 atoms): 8,296 to 11,279 s each on 32 vCPUs (AMD EPYC).", "single points with a core hole in VASP, in PBEsol, then r²SCAN, then HSE06, 20 runs (286 to 287 atoms): 4,664 to 20,579 s each on 32 vCPUs (AMD EPYC, Intel Xeon).", "single points with a core hole in VASP, in PBEsol, then r²SCAN, 2 runs (286 atoms): 3,997 to 4,877 s each on 32 vCPUs (AMD EPYC, Intel Xeon).", "single points with a core hole and no empty bands in VASP, from PBEsol's ground state, in PBEsol, then r²SCAN (286 atoms): 2,695 s on 32 vCPUs (Intel Xeon)."]}